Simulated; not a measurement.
{"formula": "TaNiAs2", "space_group": "Pnma", "property": "optical response and colour of a metal", "method": {"name": "r²SCAN", "program": "dft", "known_error": "In our tests on 21 metals, its reflectance near 633 nm missed the measured one by 4 percentage points in the median, but by 19 to 28 in copper, TiN and AuAl₂, and in an earlier test by 38 in VN."}, "notes": ["The spectrum is that of independent particles, without local fields or spin–orbit coupling. The free electrons' damping isn't calculated, but taken as 0.1 eV. The transitions between bands are smeared by 0.1 eV, and their lifetimes, which would smooth peaks and dips, are left out.", "A reflectance is a flat surface's at normal incidence, and the colour is that of its mirror reflection in daylight. They and ε are means over polarisations. The film is free-standing and has that mean ε, and the sunlight is AM1.5G. The sphere is far smaller than the wavelength, and a value for a range is a mean over photon energy. The dip is the lowest clear local minimum from 390 to 750 nm, and its place is only rough.", "The lowest plasmon is taken as the first energy at which ε₁ rises through zero with an ε₂ under 2, or under 5 if that zero is sharp. The strongest peak of energy loss can lie far higher. Over 8 eV ε₁ often grazes zero, so the plasmon can be many eV wide, and another zero could have counted. Its energy hasn't been tested against measurement."], "structure": {"cell": {"a": 5.627, "b": 3.49, "c": 12.513}, "sites": [["Ta", "4c", 0.0059, 0.25, 0.1712], ["Ni", "4c", 0.025, 0.25, 0.4108], ["As", "4c", 0.1501, 0.25, 0.6906], ["As", "4c", 0.1984, 0.25, 0.9643]], "relaxed_in": "r²SCAN", "starting_structure": "a calculated one from the Alexandria database"}, "values": {"unscreened_plasma_energy_of_free_electrons_eV": 2.77, "least_unscreened_plasma_energy_over_polarisations_eV": 2.27, "polarisation_of_plasmon_and_onset": "along b", "lowest_plasmon_eV": 20.92, "interband_onset_eV": null, "reflectance_percent": {"450 nm": 45, "550 nm": 46, "633 nm": 49, "650 nm": 50}, "permittivity_at_633_nm": {"ε1": 4.0, "ε2": 18}, "dip_in_reflectance": {"wavelength_nm": 410, "reflectance_percent": 42}, "interband_ε2": {"0.5 eV": 44, "0.75 eV": 47, "1 eV": 38, "1.25 eV": 33, "1.5 eV": 26, "2 eV": 18, "3 eV": 14, "5 eV": 14}, "colour_CIELAB": {"L*": 74, "a*": 2, "b*": 3, "C*": 3}, "sunlight_absorbed_by_an_opaque_piece_percent": 47, "daylight_through_a_10_nm_film_percent": 27, "width_of_hyperbolic_range_eV": 0.0, "absorption_of_a_small_sphere_in_water_um2_per_um3": {"400 to 700 nm": 13, "700 to 1350 nm": 4.8}, "mean_interband_ε2_from_800_to_2500_nm": 37}, "ground_state": {"method": "r²SCAN", "program": "dft", "energy_above_hull_meV_per_atom": 20, "magnetic_order": "none"}, "notes_on_the_results": {"notes": ["The free electrons' plasma energy is 2.77 eV (3.0 along a, 3.0 along b and 2.3 along c). The plasmon is given for light polarised along b, where the crystal conducts best. That polarisation's ε₁ first rises through zero at 0.46 eV, but with an ε₂ of 71 that is too damped to count as a plasmon. The lowest zero that is sharp, or has little loss, is the plasmon at 20.92 eV.", "For light polarised along b, the ε₂ of the transitions between bands is already over 1 at 0.3 eV, the lowest energy that is looked at, so no onset is given. A clear window, in which it stays under 1 just above the plasmon, is looked for only where the plasmon lies under 5 eV.", "At 633 nm, by axis, ε is 6.8 + 18i along a, −1.3 + 20i along b and 6.5 + 16i along c. Depending on the polarisation, it reflects 48% along a, 55% along b and 46% along c, a contrast of 9 points.", "The absorption of a small sphere of it in water has no strong, clear peak between 0.5 and 5 eV, but rises to 35 μm² per μm³ by 5 eV. The sphere's plasmon needs ε₁ near −3.5 and a small ε₂.", "From 0.91 eV to 2.15 eV, ε₁ is negative for one polarisation and positive for another, and that is the widest of several such stretches. But to count as hyperbolic it has to be larger in size than ε₂ in both, and no such range is 0.05 eV wide. Within that stretch it comes nearest at 1.72 eV, where ε is 3.6 + 19i along a, −5.3 + 25i along b and 6.7 + 18i along c."]}, "run_times": {"this_property": ["r²SCAN single point with independent-particle optics (16 atoms, 264 k-points, 132-point k-mesh for the optics, 239 bands, k·p interpolation between the k-points): 70 s on 16 vCPUs (AMD EPYC)."]}}